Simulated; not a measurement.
{"formula": "HgIn4As4Se", "space_group": "R3m", "property": "point defect", "of": {"defect": "O on As's site", "site": ["As", "3a", 0, 0, 0.0483]}, "method": {"name": "r²SCAN+rVV10 supercell at one k-point, searched from several starting structures in PBEsol, corrected for its size, and set against HSE06's band edges", "program": "VASP 6.6.1, with our DFT code for the band edges and the permittivity, and pydefect 0.10.1 for the correction", "known_error": "Twenty donors' levels were 0.15 eV from measured ones on average, but the seven deeper than 0.1 eV were 0.4 off and the worst 1.4; formation energies were 0.5 eV off for Schottky and Frenkel pairs, nearly all in halides, and a like calculation of neutral oxygen vacancies was 0.8 eV off; those tests had no host whose gap r²SCAN closes."}, "notes": ["O₂ is taken as no richer than at 1000 K and 1 bar, and all else is at 0 K."], "caution": "Some of these results are doubtful; see the notes after them.", "values": {"host_band_gap_eV": 0.3, "stable_charges": [1, 0], "transition_levels": [{"charges": "+1/0", "above_valence_band_eV": 0.3, "below_conduction_band_eV": 0.0, "kind": "shallow donor"}], "formation_energy_with_fermi_level_at_valence_band_top_eV": {"+1": 1.1, "0": 1.4, "-1": 2.5}, "formation_energy_with_fermi_level_in_mid_gap_eV": 1.25, "growth_for_these_energies": {"favours_the_defect": "most", "chemical_potentials_from_elements_at_0_K_eV": {"O": -2.7, "As": 0.0}, "in_equilibrium_with": ["the phases into which the crystal would decompose, in its place", "elemental As", "solid InAs from the Materials Project", "solid In₂O₃ from the Materials Project"]}}, "structure": {"cell": {"a": 4.304, "c": 52.931}, "sites": [["Hg", "3a", 0, 0, 0], ["In", "3a", 0, 0, 0.1972], ["In", "3a", 0, 0, 0.3978], ["In", "3a", 0, 0, 0.5965], ["In", "3a", 0, 0, 0.7975], ["As", "3a", 0, 0, 0.0483], ["As", "3a", 0, 0, 0.2471], ["As", "3a", 0, 0, 0.4477], ["As", "3a", 0, 0, 0.8474], ["Se", "3a", 0, 0, 0.6458]], "relaxed_in": "r²SCAN+rVV10", "starting_structure": "a calculated one, made by putting other elements into a structure from the Materials Project or the Crystallography Open Database and relaxing it with the learned potential PET-OMat"}, "ground_state": {"method": "r²SCAN+rVV10", "program": "our DFT code", "energy_above_hull_meV_per_atom": 10, "magnetic_order": "none"}, "notes_on_the_results": {"notes": ["Charges from +1 to −1 were calculated, in a supercell of 70 atoms whose images lie 11.4 Å apart. There, at one mean-value k-point, away from Γ, VASP relaxed 13 defect structures with PBEsol, and then, with r²SCAN+rVV10, the best at each charge that the defect held. A relaxation stops, often at its first step in the second functional, once it is predicted to gain under 4 meV more in the first or 8 meV in the second, and that gain is counted. One that runs out of steps may have up to 50 meV left. The size correction (after Kumagai and Oba) uses a static permittivity of 14.5 to 15.3 by axis, from our DFT code's perturbation theory with r²SCAN. That functional gives this crystal next to no gap, so the permittivity is a rough one, from a coarse k-mesh that avoids the points of high symmetry. Of three sites it is on the one that is lowest at a charge of +1, by 0.14 and 0.21 eV in PBEsol. Its other charges were started only there, and on another site its levels may differ. Of the four sites that As has, only three were calculated.", "Aligned by the mean electrostatic potential, HSE06's valence-band top lies 0.15 eV below r²SCAN+rVV10's, and its conduction-band bottom 0.14 eV above r²SCAN+rVV10's, whose gap is 0.01 eV with the supercell's settings. Since its bands meet or nearly do, r²SCAN+rVV10's edges needn't be the same states as HSE06's, so whatever rests on them is rough. Spin–orbit coupling is left out, and may narrow that gap by up to a few tenths of an eV. Unless it is said below, a deep level stays put while those edges move, so its depth changes by that edge's shift.", "The level (+1/0) is shallow: no deeper state of its electron was found by a search that began in PBEsol, and a hydrogen-like model with a calculated band mass of 0.049 free-electron masses binds it by under 0.01 eV. No negative state was found to be stable in the gap (though the crossing (+1/−1) lies only 0.40 eV inside the conduction band).", "At a charge of +1, it has 3 In at 2.19 Å, where As had 1 Hg at 2.56 Å and 3 In at 2.63 Å (of which 1 Hg is now 3.91 Å away), and lies 0.5 Å off the site, and one Hg atom has moved 0.8 Å away from the defect's site.", "At a charge of −1 it or the atoms near it can rearrange, but the best such structure that was found misses being stable by 0.80 eV where it comes nearest: it has 3 In at 2.14 to 2.22 Å, where As had 1 Hg at 2.56 Å and 3 In at 2.63 Å (of which 1 Hg is now 3.06 Å away), and lies 1.0 Å off the site, and one Hg atom has moved 0.8 Å off its site.", "These energies put the crystal 10 meV per atom above its competing phases of other formulas, which is within the functional's error, so it is taken as level with them, which narrows the chemical potentials' range or fixes them.", "With so narrow a gap in r²SCAN the bands are far from parabolic, so the band mass is rough, and so is a shallow level's depth. Only the nearest neighbours are listed, so longer bonds may be left out.", "The remaining notes are on the crystal's structure and ground state.", "The ground state's bands, in r²SCAN+rVV10, touch or overlap only slightly, and that functional can close a real gap."]}, "run_times": {"this_property": ["Our DFT code, r²SCAN single point, 2 runs (10 atoms): 14 s (49 k-points) and 35 s (361 k-points) on 4 vCPUs (AMD EPYC).", "Our DFT code, r²SCAN single point with band energies, 2 runs (10 atoms, 196 k-points): 16 s (bands at 88 k-points) and 42 s (bands at 280 k-points) on 16 vCPUs (AMD EPYC).", "Our DFT code, r²SCAN single point with band energies (10 atoms, 196 k-points, bands at 3 k-points): 23 s on 4 vCPUs (AMD EPYC).", "Our DFT code, HSE06 single point (10 atoms, 64 k-points): 71 s on 16 vCPUs (AMD EPYC).", "Our DFT code, HSE06 single point with band energies, 2 runs (10 atoms, 64 k-points, bands at 3 k-points): 86 s to 1.9 min each on 16 vCPUs (AMD EPYC).", "Our DFT code, r²SCAN single point with band energies (10 atoms, 100 k-points, bands at 4 k-points): 10 s on 4 vCPUs (AMD EPYC).", "Our DFT code, r²SCAN DFPT permittivity and Born charges with their ground state (10 atoms, 25 k-points): 10 min on 4 vCPUs (Intel Xeon Platinum 8488C).", "Our DFT code, r²SCAN DFPT Γ-point phonons with their ground state (10 atoms, 25 k-points): 34 min on 4 vCPUs (AMD EPYC).", "pydefect, finite-size charge corrections, 13 runs: 2 to 4 s each on 4 vCPUs (AMD EPYC), summing to 38 s.", "Its runs, timed or not, include those on the perfect crystal, and any on an element, but not those behind its hull of competing phases."]}}